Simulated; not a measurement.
{"formula": "K2TlCd2F7", "space_group": "I4/mmm", "property": "orbital make-up of the electronic states", "method": {"name": "r²SCAN, with Löwdin's projections of the states", "program": "our DFT code", "known_error": "In our tests on 61 crystals, our DFT code and VASP agreed within 0.05 eV on a centre and 1 point on a share nine times in ten, but another choice of orbitals often changes a share by 10 to 60% of itself, and typically moves a centre by 0.1 eV, or by 0.3 for an early metal's d and 0.7 for a metal's p."}, "notes": ["Our DFT code projects the states on free atoms' orbitals, made orthogonal by Löwdin's method, and our own script averages over energy, so counts and shares are approximate.", "A shell's centre is the mean energy of the middle 80% of its filled states, over all its element's atoms, and its marks are the means around their 10% and 90% points. Its count includes its share of the bonds, so a formally empty shell has one too.", "What a shell has below the lowest energy that is counted, as in the 2s bands of N, O and F, is left out, so its count can be short.", "In our tests against measurement (in arXiv:1505.05245 and arXiv:2007.11150), r²SCAN put the d states of Zn and Cd 1.6 to 3.2 eV too high.", "Energies are from the valence-band top, and states are counted down to −12 eV, or −17 for K 3p, Tl 6s and Cd 4d. A shell may have gaps between its marks, so its centre is a mean and needn't be a level. Weight in a distant band can pull a mark far out, and the centre too.", "The shares of the highest filled and the lowest empty state are means over any states that are degenerate with them. Those within 0.3 eV can differ, since a flatter band nearby can outweigh that state.", "These states are calculated without spin–orbit coupling, which would split Tl 6p.", "The remaining notes are on the crystal's structure and ground state.", "Without spin–orbit coupling, the gap in r²SCAN of a halide of Tl or Pb is typically about 10% too narrow.", "With spin–orbit coupling a gap in r²SCAN is usually too narrow, so it needn't be nearer the real one than the gap without."], "caution": "Some of these results are doubtful; see the notes after them.", "values": {"filled_shells": {"K 3p": {"electrons_per_atom": 6.0, "centre_eV": -10.79, "lower_mark_eV": -10.9, "upper_mark_eV": -10.7}, "Tl 6s": {"electrons_per_atom": 1.9, "centre_eV": -2.15, "lower_mark_eV": -3.9, "upper_mark_eV": -0.5}, "Tl 6p": {"electrons_per_atom": 0.4, "centre_eV": -2.48, "lower_mark_eV": -4.6, "upper_mark_eV": -1.8}, "Cd 4d": {"electrons_per_atom": 9.9, "centre_eV": -5.09, "lower_mark_eV": -6.0, "upper_mark_eV": -2.3}, "F 2p": {"electrons_per_atom": 5.8, "centre_eV": -1.88, "lower_mark_eV": -4.3, "upper_mark_eV": -0.8}}, "shares_within_0.3_eV_of_the_valence_band_top_percent": {"F 2p": 74, "Cd 4d": 25, "the rest": 1}, "shares_within_0.3_eV_of_the_conduction_band_bottom_percent": {"Tl 6p": 37, "F 2p": 9, "the rest": 54}, "shares_of_the_highest_filled_state_percent": {"F 2p": 71, "Cd 4d": 28}, "shares_of_the_lowest_empty_state_percent": {"Tl 6p": 35, "F 2p": 8, "Cd 4d": 1, "the rest": 56}}, "structure": {"cell": {"a": 4.398, "c": 21.972}, "sites": [["K", "4e", 0, 0, 0.1846], ["Tl", "2a", 0, 0, 0], ["Cd", "4e", 0, 0, 0.399], ["F", "2b", 0, 0, 0.5], ["F", "4e", 0, 0, 0.2997], ["F", "8g", 0, 0.5, 0.0998]], "relaxed_in": "r²SCAN", "starting_structure": "a calculated one from the Alexandria database"}, "ground_state": {"method": "r²SCAN", "program": "our DFT code", "energy_above_hull_meV_per_atom": 26, "magnetic_order": "none"}, "notes_on_the_results": {"notes": ["The highest energy at which K 3p holds most of the states is −10.70 eV, and the next band begins 1.70 eV above that.", "The rest of the states lies in shells that aren't named, such as most elements' outer s, or in no orbital, as between the atoms. At the conduction-band bottom it is so large that the named shells are a poor description. Most metals' empty p shells aren't projected on, so their neighbours' counts and shares take in part of that weight."]}, "run_times": {"this_property": ["Our DFT code, r²SCAN single point with density of states (12 atoms, 6×6×6 k-mesh, 13×13×13 k-mesh for the density of states): 19 s on 16 vCPUs (Intel Xeon)."]}}